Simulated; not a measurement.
{"formula": "ScMnCuSi2", "space_group": "I-4m2", "property": "magnetic ground state among collinear orders", "method": {"name": "r²SCAN", "program": "dft", "known_error": "On metals of V to Ni other than oxides and halides in our tests, it told rightly whether a magnet has a net moment or is an antiferromagnet in 82 of 96, made strong magnets' net moments 14% too large on average, and gave moments to 13 of 22 that have no magnetic order. Its competing phases and elements may have used any of our builds. Put on one zero, their energies agreed within 0.13 meV per atom in nine of ten, but about one magnetic run in fifty ended in another state."}, "notes": ["The moments are spins alone, and a site's is that within a sphere whose radius is about 0.4 of its atom's shortest bond.", "Moments that are too large can reverse the polarisation's sign, as they do in iron.", "In our tests r²SCAN made most magnetic metals' net moments too large, a few by over half. A weak moment can be several times too large, and even a large one may not be real."], "caution": "Some of these results are doubtful; see the notes after them.", "structure": {"cell": {"a": 3.83, "c": 10.27}, "sites": [["Sc", "2a", 0, 0, 0], ["Mn", "2c", 0, 0.5, 0.25], ["Cu", "2d", 0, 0.5, 0.75], ["Si", "4e", 0, 0, 0.3879]], "relaxed_in": "r²SCAN", "starting_structure": "a calculated one from the Open Quantum Materials Database"}, "values": {"magnetic_order": "ferromagnetic", "kind_of_order_is_decided_in_this_method": true, "net_moment_μB_per_formula_unit": 3.31, "magnetisation_T": 0.51, "site_moments_μB": {"Sc": 0.09, "Mn": 3.07, "Cu": 0.04, "Si": -0.05}, "spin_polarisation_at_fermi_level_percent": -32, "list_of_orders": [{"order": "parallel spins", "energy_meV_per_magnetic_atom": 0}, {"order": "spins opposed in all of the Mn–Mn pairs at 3.83 Å and half at 5.81 Å", "energy_meV_per_magnetic_atom": 23}, {"order": "spins opposed in half of the Mn–Mn pairs at 3.83 Å and 1/4 at 5.81 Å", "energy_meV_per_magnetic_atom": 26}, {"order": "spins opposed in half of the Mn–Mn pairs at 3.83 Å and half at 5.81 Å", "energy_meV_per_magnetic_atom": 96}]}, "ground_state": {"method": "r²SCAN", "program": "dft", "energy_above_hull_meV_per_atom": 63}, "notes_on_the_results": {"notes": ["By their coarse meshes of k-points, the list's energies can be several meV off.", "The polarisation is averaged over about 0.1 eV, and is negative since it favours the minority spin.", "This is the lowest state found from five collinear starts. The list's distances and energies, per Mn, are from rougher runs with fewer k-points, on the structure relaxed from parallel spins. With the two compared states relaxed and with the full k-points, the best other state lies 22 meV per Mn higher. The list leaves out further states, from +124 up."]}}